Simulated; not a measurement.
{"series": "W on In's site in different crystals, at a charge of +3, as a scatterer of heat", "what_changes": "the host, in order of its own conductivity", "about": "These values are gathered from the members' own records, and the series may have further members that aren't given here. A pair of members is compared in the methods that have both. The methods disagree on it if two put it in opposite orders, each by more than any stated margin, and it's otherwise too close to tell if one is within that margin. Signs are counted likewise. A percentage is null where the mean size is within the margin. Agreement between methods doesn't show that they're right.", "quantities": [{"quantity": "the thermal resistivity that 1e20 defects per cm³ add at 300 K, in m K/kW", "methods_and_checks": ["Each value is from VASP's force constants in that method, our T-matrix for one defect, and phono3py's Boltzmann equation, with our own sum over the three lowest branches. HSE06 and PBEsol take part of their force constants from r²SCAN, so the three aren't independent. Scattering by free carriers is left out, and for dopants that give them the measured added resistivity is typically four times r²SCAN's. For other impurities r²SCAN's is typically off by a factor of 1.6, either way. Both missed our pass mark of 1.5. Defects nearly always lower the conductivity, so the tally of signs says little here."], "members": [{"member": "In2O3", "note": "It's at 24d (0.2838, 0, 0.25).", "r²SCAN": 20.5, "HSE06": 22.9, "PBEsol": 22.7}, {"member": "ordered InGaZnO4", "r²SCAN": 21.8, "HSE06": 23.6, "PBEsol": 24.0}, {"member": "InN", "r²SCAN": 12.2, "HSE06": 12.0, "PBEsol": 12.7}], "agreement": {"all methods": {"on_each_member's_sign": {"agree": 3, "disagree": 0}, "on_each_pair's_order": {"agree": 3, "disagree": 0}}, "HSE06 against r²SCAN": {"on_each_member's_sign": {"agree": 3, "disagree": 0}, "on_each_pair's_order": {"agree": 3, "disagree": 0}, "mean_difference": 1.33, "mean_absolute_difference_as_percent_of_the_mean_size": 8.1, "mean_absolute_difference_in_changes_between_members_as_percent_of_their_mean_size": 27.1}, "PBEsol against r²SCAN": {"on_each_member's_sign": {"agree": 3, "disagree": 0}, "on_each_pair's_order": {"agree": 3, "disagree": 0}, "mean_difference": 1.63, "mean_absolute_difference_as_percent_of_the_mean_size": 9.0, "mean_absolute_difference_in_changes_between_members_as_percent_of_their_mean_size": 17.7}}}, {"quantity": "the fall in the conductivity, as a mean over directions, at 300 K with 1e20 defects per cm³, in per cent", "methods_and_checks": ["Each value is from VASP's force constants in that method, our T-matrix for one defect, and phono3py's Boltzmann equation, with our own sum over the three lowest branches. HSE06 and PBEsol take part of their force constants from r²SCAN, so the three aren't independent. Scattering by free carriers is left out, and for dopants that give them the measured added resistivity is typically four times r²SCAN's. For other impurities r²SCAN's is typically off by a factor of 1.6, either way. Both missed our pass mark of 1.5. Defects nearly always lower the conductivity, so the tally of signs says little here."], "members": [{"member": "In2O3", "note": "It's at 24d (0.2838, 0, 0.25).", "r²SCAN": 20.9, "HSE06": 22.0, "PBEsol": 21.7}, {"member": "ordered InGaZnO4", "r²SCAN": 35.0, "HSE06": 37.6, "PBEsol": 35.9}, {"member": "InN", "r²SCAN": 58.2, "HSE06": 60.5, "PBEsol": 57.9}], "agreement": {"margin": 1.0, "all methods": {"on_each_member's_sign": {"agree": 3, "disagree": 0}, "on_each_pair's_order": {"agree": 3, "disagree": 0}}, "HSE06 against r²SCAN": {"on_each_member's_sign": {"agree": 3, "disagree": 0}, "on_each_pair's_order": {"agree": 3, "disagree": 0}, "mean_difference": 2.0, "mean_absolute_difference_as_percent_of_the_mean_size": 5.3, "mean_absolute_difference_in_changes_between_members_as_percent_of_their_mean_size": 4.0}, "PBEsol against r²SCAN": {"on_each_member's_sign": {"agree": 3, "disagree": 0}, "on_each_pair's_order": {"agree": 3, "disagree": 0}, "mean_difference": 0.467, "mean_absolute_difference_as_percent_of_the_mean_size": 1.8, "mean_absolute_difference_in_changes_between_members_as_percent_of_their_mean_size": 3.2}}}, {"quantity": "the guest's mean stiffness against being moved alone, as a change in per cent from that of the atom that it replaces", "methods_and_checks": ["Each value is from VASP's force constants in that method, our T-matrix for one defect, and phono3py's Boltzmann equation, with our own sum over the three lowest branches. HSE06 and PBEsol take part of their force constants from r²SCAN, so the three aren't independent. Scattering by free carriers is left out, and for dopants that give them the measured added resistivity is typically four times r²SCAN's. For other impurities r²SCAN's is typically off by a factor of 1.6, either way. Both missed our pass mark of 1.5."], "members": [{"member": "In2O3", "note": "It's at 24d (0.2838, 0, 0.25).", "r²SCAN": 148.0, "HSE06": 161.0, "PBEsol": 152.0}, {"member": "ordered InGaZnO4", "r²SCAN": 93.0, "HSE06": 98.0, "PBEsol": 99.0}, {"member": "InN", "r²SCAN": 201.0, "HSE06": 205.0, "PBEsol": 203.0}], "agreement": {"margin": 2.0, "all methods": {"on_each_member's_sign": {"agree": 3, "disagree": 0}, "on_each_pair's_order": {"agree": 3, "disagree": 0}}, "HSE06 against r²SCAN": {"on_each_member's_sign": {"agree": 3, "disagree": 0}, "on_each_pair's_order": {"agree": 3, "disagree": 0}, "mean_difference": 7.33, "mean_absolute_difference_as_percent_of_the_mean_size": 5.0, "mean_absolute_difference_in_changes_between_members_as_percent_of_their_mean_size": 8.3}, "PBEsol against r²SCAN": {"on_each_member's_sign": {"agree": 3, "disagree": 0}, "on_each_pair's_order": {"agree": 3, "disagree": 0}, "mean_difference": 4.0, "mean_absolute_difference_as_percent_of_the_mean_size": 2.7, "mean_absolute_difference_in_changes_between_members_as_percent_of_their_mean_size": 3.7}}}]}